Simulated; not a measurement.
{"formula": "Rb2TiSi6O15", "space_group": "Cc", "property": "band gap under pressure", "method": {"name": "r²SCAN, from cells of slightly less and more volume with the shape and atoms relaxed, at 0 K", "program": "dft", "known_error": "In our tests of r²SCAN on nine mostly stiff crystals without moments, the gap's dE/d ln V was on average 1.0 eV from the measured one and its dE/dP 7 meV per GPa, though a soft crystal's error per GPa can be many times that."}, "notes": ["The remaining notes are on the crystal's structure and ground state.", "In a wide-gap oxide of Ti, V, Nb, Ta, Mo or W, the gap in r²SCAN is typically 0 to 15% below the measured edge of absorption, by our tests."], "structure": {"cell": {"a": 12.765, "b": 7.346, "c": 15.123, "beta": 105.09}, "sites": [["Rb", "4a", 0, 0.1237, 0], ["Rb", "4a", 0.0167, 0.3682, 0.3319], ["Ti", "4a", 0.283, 0.2601, 0.9274], ["Si", "4a", 0.0578, 0.1787, 0.7673], ["Si", "4a", 0.2222, 0.4315, 0.5615], ["Si", "4a", 0.2359, 0.0743, 0.2778], ["Si", "4a", 0.2871, 0.0278, 0.5906], ["Si", "4a", 0.3242, 0.4488, 0.2665], ["Si", "4a", 0.4962, 0.1022, 0.0775], ["O", "4a", 0.0443, 0.3012, 0.6762], ["O", "4a", 0.0971, 0.4997, 0.5501], ["O", "4a", 0.1057, 0.0214, 0.2498], ["O", "4a", 0.1343, 0.2765, 0.8545], ["O", "4a", 0.2164, 0.2096, 0.556], ["O", "4a", 0.2374, 0.1405, 0.027], ["O", "4a", 0.2364, 0.2968, 0.2808], ["O", "4a", 0.2694, 0.4937, 0.9811], ["O", "4a", 0.2897, 0.0074, 0.1972], ["O", "4a", 0.2975, 0.4886, 0.6608], ["O", "4a", 0.2981, 0.02, 0.8716], ["O", "4a", 0.3355, 0.3819, 0.8336], ["O", "4a", 0.4148, 0.0625, 0.5914], ["O", "4a", 0.4369, 0.2398, 0.9991], ["O", "4a", 0.441, 0.3445, 0.2892]], "relaxed_in": "r²SCAN", "starting_structure": "a measured one from the Crystallography Open Database"}, "values": {"gap_slope_with_pressure_meV_per_GPa": 73.6, "gap_slope_with_log_volume_eV": -2.94, "least_direct_gap_slope_with_log_volume_eV": -2.94, "hydrostatic_bulk_modulus_GPa": 40.0}, "ground_state": {"method": "r²SCAN", "program": "dft", "energy_above_hull_meV_per_atom": 0, "band_gap_eV": 4.16, "magnetic_order": "none"}, "notes_on_the_results": {"notes": ["With 2% less and more volume (steps of 0.02 in ln V), and the shape and atoms relaxed, the pressure changes by +0.83 and −0.76 GPa, which is a bulk modulus of 40.0 GPa. Each 1% of volume changes a by 0.27%, b by 0.43% and c by 0.34%, and the angles too.", "The r²SCAN gap changes by +59 meV when squeezed and by −59 meV when stretched, so dE/d ln V is −2.94 eV and dE/dP is 73.6 meV per GPa.", "The gap stays direct, so the least direct gap has nearly the same slope."]}, "run_times": {"this_property": ["r²SCAN relaxation in a fixed cell, 7 runs (48 atoms, 64 k-points): from 52 s (2 steps) to 2.0 min (6 steps) on 16 vCPUs (AMD EPYC), summing to 11 min.", "r²SCAN single point with band energies, 3 runs (48 atoms, 15 k-points): from 27 s (bands at 30 k-points) to 30 s (bands at 26 k-points) on 16 vCPUs (AMD EPYC), summing to 85 s.", "Together these used 3.2 vCPU-hours."]}}